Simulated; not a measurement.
{"formula": "Ba2Au3Zn", "space_group": "Fmmm", "property": "relaxed structure and formation energy", "method": {"name": "r²SCAN", "program": "dft", "known_error": "On alloys and other crystals with few anions or none in our tests, it missed measured formation enthalpies by 0.05 eV per atom and volumes by 1.5% on average. Its competing phases and elements may have used any of our builds. Put on one zero, their energies agreed within 0.13 meV per atom in nine of ten, but about one magnetic run in fifty ended in another state."}, "notes": ["A learned potential took the relaxation's first steps, and DFT finished it. No distortion of lower symmetry was looked for, except any that an order of spins or orbitals brings, so the crystal may be unstable against one.", "The values with spin–orbit coupling rest on a further run, with no atom moved. All the others leave it out.", "The hull is built from a list of measured and predicted phases of these elements, in the same method. Most of those were relaxed by a learned potential and then loosely by DFT, which in a few left the potential's cell as it was.", "In our tests the cohesive energies of 22 transition metals missed by 0.4 eV per atom on average, and a compound carries its elements' errors in proportion.", "The states at the Fermi level are averaged over about 0.1 eV.", "A label such as Ba1 counts that element's sites, in the structure's order.", "The formation energy is relative to bcc Ba, fcc Au and hcp Zn.", "Our list of phases has no other structure of this formula, so none was compared."], "values": {"formation_energy_eV_per_atom": -0.712, "energy_above_hull_meV_per_atom": 0, "cohesive_energy_eV_per_atom": 3.35, "band_gap_eV": 0.0, "states_at_fermi_level_per_eV_per_atom": 0.67, "unenhanced_sommerfeld_coefficient_mJ_per_K2_per_mol_of_atoms": 1.58, "density_g_per_cm3": 9.14, "volume_Å3_per_atom": 28.2, "magnetic_order": "none", "formation_energy_with_spin_orbit_eV_per_atom": -0.709, "band_gap_with_spin_orbit_eV": 0.0, "states_at_fermi_level_with_spin_orbit_per_eV_per_atom": 0.62, "dimensions_of_bonding": 3, "is_polar": false, "nearest_neighbours_Å": {"Au–Zn": 2.6, "Ba–Au": 3.45}, "neighbours": {"Ba1": "8 Au at 3.45 Å and 4 Zn at 3.50 Å", "Ba2": "10 Au (4 at 3.48, 2 at 3.55 and 4 at 3.57 Å) and 2 Zn at 3.53 Å", "Au1": "1 Zn at 2.61 Å, 2 Au at 2.87 Å and 6 Ba (4 at 3.45 and 2 at 3.55 Å)", "Au2": "1 Zn at 2.60 Å, 2 Au at 2.85 and 2.87 Å and 6 Ba (2 at 3.45, 2 at 3.48 and 2 at 3.57 Å)", "Zn": "3 Au (2 at 2.60 and 1 at 2.61 Å) and 6 Ba (4 at 3.50 and 2 at 3.53 Å)"}, "lowest_mixture_of_other_formulas": [{"formula": "Ba3Au4Zn2", "space_group": "C2/m", "share_of_atoms": 0.75, "formation_energy_eV_per_atom": -0.676, "structure_is_from": "Alexandria"}, {"formula": "BaAu2", "space_group": "P6/mmm", "share_of_atoms": 0.25, "formation_energy_eV_per_atom": -0.816, "structure_is_from": "the Materials Project"}], "energy_above_that_mixture_meV_per_atom": -1}, "structure": {"cell": {"a": 8.735, "b": 9.467, "c": 16.367}, "sites": [["Ba", "8f", 0.25, 0.25, 0.25], ["Ba", "8g", 0.2431, 0, 0], ["Au", "8i", 0, 0, 0.1742], ["Au", "16m", 0, 0.2374, 0.413], ["Zn", "8i", 0, 0, 0.3337]], "relaxed_in": "r²SCAN", "before_relaxation": {"source": "a calculated one from the Open Quantum Materials Database", "space_group": "Fmmm", "cell": {"a": 8.758, "b": 9.593, "c": 16.599}, "sites": [["Ba", "8f", 0.25, 0.25, 0.25], ["Ba", "8g", 0.2435, 0, 0], ["Au", "8i", 0, 0, 0.1737], ["Au", "16m", 0, 0.238, 0.4134], ["Zn", "8i", 0, 0, 0.3335]]}}, "notes_on_the_results": {"notes": ["The relaxed crystal is itself among the listed phases, one from OQMD.", "No lower state came from starting with parallel or opposed spins."]}, "run_times": {"relaxation_and_ground_state": ["The learned potential PET-MAD, first guess at the structure, which DFT may not use (12 atoms): 15 s on 4 vCPUs (AMD EPYC).", "r²SCAN single point, 12 runs: from 9 s (12 atoms, 32 k-points, spin-polarised) to 2.7 min (24 atoms, 64 k-points, spin-polarised, light settings) on 4 vCPUs, summing to 11 min.", "r²SCAN relaxation (12 atoms, 128 k-points, 4 steps): 25 s on 4 vCPUs (Intel Xeon 6975P-C).", "r²SCAN single point with band energies (12 atoms, 147 k-points, bands at 110 k-points): 35 s on 4 vCPUs (AMD EPYC 9R45).", "r²SCAN single point with density of states (12 atoms, 63 k-points, 504-point k-mesh for the density of states): 70 s on 4 vCPUs (Intel Xeon Platinum 8124M).", "r²SCAN+SOC single point with density of states (12 atoms, 63 k-points, 504-point k-mesh for the density of states): 4 s on one H100 GPU.", "Together these used 53 vCPU-minutes and 4 s of an H100."]}}